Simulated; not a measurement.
{"series": "A free film of monoclinic (P2₁/c) HfO2 with (100) faces, 6 layers of cations thick, bare", "what_changes": "the strain", "about": "These values are gathered from the members' own records, and the series may have further members that aren't given here. A pair of members is compared in the methods that have both. The methods disagree on it if two put it in opposite orders, each by more than any stated margin, and it's otherwise too close to tell if one is within that margin. Signs are counted likewise. A percentage is null where the mean size is within the margin. Agreement between methods doesn't show that they're right.", "quantities": [{"quantity": "the mean surface energy of its two faces, in J/m²", "methods_and_checks": ["Single points, in VASP unless another code is named, on r²SCAN+rVV10 structures that the learned potential PET-MAD searched, at 0 K with static nuclei. One-shot HSE06 is HSE06's energy and levels on r²SCAN+rVV10's orbitals, without self-consistency. r²SCAN+rVV10's bare surface energies, as means over Wulff shapes, against 17 measured on oxides, nearly all by calorimetry on powders: 28% off on average (our mark is 25%), and 7 are too large in size; the changes between them are 79% off (mark 50%), and 37 of 49 go the right way. This missed our marks. The measurements disagree too: monoclinic ZrO2 has 3.45 J/m² by its heat of solution (Radha et al., 2009), and 1.93 by that of adsorbing water (Drazin and Castro, 2015). r²SCAN+rVV10's shifts of the outer atoms, against 18 from diffraction on TiO2, Al2O3, MgO and ZnO: 64% off on average (our mark is 40%), and 12 are too large in size; 16 of 18 have the right sign. This missed our marks. A search with twice the effort, from another seed, found a lower form, by over 0.02 J/m², in 0 of 40 bare films that keep their phase. The largest gain was 0.00 J/m², or 0% of their mean surface energy. The records give the forms so found, but a film with no such start may have missed as much."], "members": [{"member": "at -3% biaxial strain", "r²SCAN+rVV10": 2.307, "r²SCAN": 2.054, "PBEsol": 1.906, "LDA": 2.141, "one-shot HSE06": 1.912, "HSE06": 1.907, "PBEsol in Quantum ESPRESSO": 1.907}, {"member": "at -1.5% biaxial strain", "r²SCAN+rVV10": 2.258, "r²SCAN": 2.014, "PBEsol": 1.864, "LDA": 2.09, "one-shot HSE06": 1.875, "HSE06": 1.87, "PBEsol in Quantum ESPRESSO": 1.862}, {"member": "at its crystal's own lattice", "r²SCAN+rVV10": 2.202, "r²SCAN": 1.965, "PBEsol": 1.815, "LDA": 2.035, "one-shot HSE06": 1.826, "HSE06": 1.822}, {"member": "at +1.5% biaxial strain", "r²SCAN+rVV10": 2.138, "r²SCAN": 1.907, "PBEsol": 1.759, "LDA": 1.97, "one-shot HSE06": 1.771, "HSE06": 1.767}, {"member": "at +3% biaxial strain", "r²SCAN+rVV10": 2.068, "r²SCAN": 1.842, "PBEsol": 1.697, "LDA": 1.901, "one-shot HSE06": 1.706, "HSE06": 1.702}, {"member": "with its lattice free", "r²SCAN+rVV10": 2.199, "r²SCAN": 1.962, "PBEsol": 1.813, "LDA": 2.031, "one-shot HSE06": 1.823, "HSE06": 1.818}], "agreement": {"margin": 0.02, "all methods": {"on_each_member's_sign": {"agree": 6, "disagree": 0}, "on_each_pair's_order": {"agree": 14, "disagree": 0, "too_close_to_tell": 1}}, "r²SCAN against r²SCAN+rVV10": {"on_each_member's_sign": {"agree": 6, "disagree": 0}, "on_each_pair's_order": {"agree": 14, "disagree": 0, "too_close_to_tell": 1}, "mean_difference": -0.238, "mean_absolute_difference_as_percent_of_the_mean_size": 10.8, "mean_absolute_difference_in_changes_between_members_as_percent_of_their_mean_size": 11.2}, "PBEsol against r²SCAN+rVV10": {"on_each_member's_sign": {"agree": 6, "disagree": 0}, "on_each_pair's_order": {"agree": 14, "disagree": 0, "too_close_to_tell": 1}, "mean_difference": -0.386, "mean_absolute_difference_as_percent_of_the_mean_size": 17.6, "mean_absolute_difference_in_changes_between_members_as_percent_of_their_mean_size": 12.6}, "LDA against r²SCAN+rVV10": {"on_each_member's_sign": {"agree": 6, "disagree": 0}, "on_each_pair's_order": {"agree": 14, "disagree": 0, "too_close_to_tell": 1}, "mean_difference": -0.167, "mean_absolute_difference_as_percent_of_the_mean_size": 7.6, "mean_absolute_difference_in_changes_between_members_as_percent_of_their_mean_size": 0.9}, "one-shot HSE06 against r²SCAN+rVV10": {"on_each_member's_sign": {"agree": 6, "disagree": 0}, "on_each_pair's_order": {"agree": 14, "disagree": 0, "too_close_to_tell": 1}, "mean_difference": -0.377, "mean_absolute_difference_as_percent_of_the_mean_size": 17.2, "mean_absolute_difference_in_changes_between_members_as_percent_of_their_mean_size": 13.7}, "HSE06 against r²SCAN+rVV10": {"on_each_member's_sign": {"agree": 6, "disagree": 0}, "on_each_pair's_order": {"agree": 14, "disagree": 0, "too_close_to_tell": 1}, "mean_difference": -0.381, "mean_absolute_difference_as_percent_of_the_mean_size": 17.4, "mean_absolute_difference_in_changes_between_members_as_percent_of_their_mean_size": 14.2}, "PBEsol in Quantum ESPRESSO against r²SCAN+rVV10": {"on_each_member's_sign": {"agree": 2, "disagree": 0}, "on_each_pair's_order": {"agree": 1, "disagree": 0}, "mean_difference": -0.398, "mean_absolute_difference_as_percent_of_the_mean_size": 17.4, "mean_absolute_difference_in_changes_between_members_as_percent_of_their_mean_size": 8.2}}}, {"quantity": "the film's energy over the compound's usual crystal, in meV per cation", "methods_and_checks": ["Single points, in VASP unless another code is named, on r²SCAN+rVV10 structures that the learned potential PET-MAD searched, at 0 K with static nuclei. One-shot HSE06 is HSE06's energy and levels on r²SCAN+rVV10's orbitals, without self-consistency. r²SCAN+rVV10's bare surface energies, as means over Wulff shapes, against 17 measured on oxides, nearly all by calorimetry on powders: 28% off on average (our mark is 25%), and 7 are too large in size; the changes between them are 79% off (mark 50%), and 37 of 49 go the right way. This missed our marks. The measurements disagree too: monoclinic ZrO2 has 3.45 J/m² by its heat of solution (Radha et al., 2009), and 1.93 by that of adsorbing water (Drazin and Castro, 2015). r²SCAN+rVV10's shifts of the outer atoms, against 18 from diffraction on TiO2, Al2O3, MgO and ZnO: 64% off on average (our mark is 40%), and 12 are too large in size; 16 of 18 have the right sign. This missed our marks. A search with twice the effort, from another seed, found a lower form, by over 0.02 J/m², in 0 of 40 bare films that keep their phase. The largest gain was 0.00 J/m², or 0% of their mean surface energy. The records give the forms so found, but a film with no such start may have missed as much."], "members": [{"member": "at -3% biaxial strain", "r²SCAN+rVV10": 693.8, "r²SCAN": 641.8, "PBEsol": 588.6, "LDA": 614.6, "one-shot HSE06": 597.6, "HSE06": 596.2}, {"member": "at -1.5% biaxial strain", "r²SCAN+rVV10": 640.4, "r²SCAN": 580.7, "PBEsol": 533.7, "LDA": 576.5, "one-shot HSE06": 538.6, "HSE06": 537.4}, {"member": "at its crystal's own lattice", "r²SCAN+rVV10": 623.1, "r²SCAN": 556.0, "PBEsol": 513.6, "LDA": 575.8, "one-shot HSE06": 516.7, "HSE06": 515.5}, {"member": "at +1.5% biaxial strain", "r²SCAN+rVV10": 643.3, "r²SCAN": 569.7, "PBEsol": 530.2, "LDA": 611.7, "one-shot HSE06": 534.7, "HSE06": 533.5}, {"member": "at +3% biaxial strain", "r²SCAN+rVV10": 699.2, "r²SCAN": 619.1, "PBEsol": 580.5, "LDA": 681.7, "one-shot HSE06": 587.0, "HSE06": 585.8}, {"member": "with its lattice free", "r²SCAN+rVV10": 622.4, "r²SCAN": 555.2, "PBEsol": 513.2, "LDA": 574.7, "one-shot HSE06": 515.8, "HSE06": 514.6}], "agreement": {"margin": 3.0, "all methods": {"on_each_member's_sign": {"agree": 6, "disagree": 0}, "on_each_pair's_order": {"agree": 9, "disagree": 2, "too_close_to_tell": 4}}, "r²SCAN against r²SCAN+rVV10": {"on_each_member's_sign": {"agree": 6, "disagree": 0}, "on_each_pair's_order": {"agree": 12, "disagree": 1, "too_close_to_tell": 2}, "mean_difference": -66.6, "mean_absolute_difference_as_percent_of_the_mean_size": 10.2, "mean_absolute_difference_in_changes_between_members_as_percent_of_their_mean_size": 30.4}, "PBEsol against r²SCAN+rVV10": {"on_each_member's_sign": {"agree": 6, "disagree": 0}, "on_each_pair's_order": {"agree": 12, "disagree": 1, "too_close_to_tell": 2}, "mean_difference": -110.0, "mean_absolute_difference_as_percent_of_the_mean_size": 16.9, "mean_absolute_difference_in_changes_between_members_as_percent_of_their_mean_size": 14.5}, "LDA against r²SCAN+rVV10": {"on_each_member's_sign": {"agree": 6, "disagree": 0}, "on_each_pair's_order": {"agree": 10, "disagree": 0, "too_close_to_tell": 5}, "mean_difference": -47.9, "mean_absolute_difference_as_percent_of_the_mean_size": 7.3, "mean_absolute_difference_in_changes_between_members_as_percent_of_their_mean_size": 67.7}, "one-shot HSE06 against r²SCAN+rVV10": {"on_each_member's_sign": {"agree": 6, "disagree": 0}, "on_each_pair's_order": {"agree": 12, "disagree": 1, "too_close_to_tell": 2}, "mean_difference": -105.0, "mean_absolute_difference_as_percent_of_the_mean_size": 16.1, "mean_absolute_difference_in_changes_between_members_as_percent_of_their_mean_size": 16.8}, "HSE06 against r²SCAN+rVV10": {"on_each_member's_sign": {"agree": 6, "disagree": 0}, "on_each_pair's_order": {"agree": 12, "disagree": 1, "too_close_to_tell": 2}, "mean_difference": -107.0, "mean_absolute_difference_as_percent_of_the_mean_size": 16.3, "mean_absolute_difference_in_changes_between_members_as_percent_of_their_mean_size": 16.6}}}, {"quantity": "the film's gap, in eV", "methods_and_checks": ["Single points, in VASP unless another code is named, on r²SCAN+rVV10 structures that the learned potential PET-MAD searched, at 0 K with static nuclei. One-shot HSE06 is HSE06's energy and levels on r²SCAN+rVV10's orbitals, without self-consistency. The crystals' ionisation energies in HSE06, one-shot or self-consistent, against 9 from photoemission on oxides and GaN: 7% off on average (our mark is 10%), and 3 are too large in size; the changes between them are 71% off (mark 50%), and 24 of 27 go the right way. This missed our marks. A search with twice the effort, from another seed, found a lower form, by over 0.02 J/m², in 0 of 40 bare films that keep their phase. The largest gain was 0.00 J/m², or 0% of their mean surface energy. The records give the forms so found, but a film with no such start may have missed as much. One-shot gaps are wider than self-consistent ones by 10% in TiO2, 32% in CeO2, and within 5% of them in our other compounds that had both."], "members": [{"member": "at -3% biaxial strain", "r²SCAN+rVV10": 4.47, "one-shot HSE06": 5.64, "HSE06": 5.53}, {"member": "at -1.5% biaxial strain", "r²SCAN+rVV10": 4.34, "one-shot HSE06": 5.51, "HSE06": 5.4}, {"member": "at its crystal's own lattice", "r²SCAN+rVV10": 4.19, "one-shot HSE06": 5.38, "HSE06": 5.25}, {"member": "at +1.5% biaxial strain", "r²SCAN+rVV10": 4.1, "one-shot HSE06": 5.29, "HSE06": 5.16}, {"member": "at +3% biaxial strain", "r²SCAN+rVV10": 4.1, "one-shot HSE06": 5.29, "HSE06": 5.15}, {"member": "with its lattice free", "r²SCAN+rVV10": 4.19, "one-shot HSE06": 5.38, "HSE06": 5.25}], "agreement": {"margin": 0.05, "all methods": {"on_each_member's_sign": {"agree": 6, "disagree": 0}, "on_each_pair's_order": {"agree": 13, "disagree": 0, "too_close_to_tell": 2}}, "one-shot HSE06 against r²SCAN+rVV10": {"on_each_member's_sign": {"agree": 6, "disagree": 0}, "on_each_pair's_order": {"agree": 13, "disagree": 0, "too_close_to_tell": 2}, "mean_difference": 1.18, "mean_absolute_difference_as_percent_of_the_mean_size": 28.0, "mean_absolute_difference_in_changes_between_members_as_percent_of_their_mean_size": 6.2}, "HSE06 against r²SCAN+rVV10": {"on_each_member's_sign": {"agree": 6, "disagree": 0}, "on_each_pair's_order": {"agree": 13, "disagree": 0, "too_close_to_tell": 2}, "mean_difference": 1.06, "mean_absolute_difference_as_percent_of_the_mean_size": 25.0, "mean_absolute_difference_in_changes_between_members_as_percent_of_their_mean_size": 1.9}}}, {"quantity": "the crystal's ionisation energy through the film's faces, as their mean, in eV", "methods_and_checks": ["Single points, in VASP unless another code is named, on r²SCAN+rVV10 structures that the learned potential PET-MAD searched, at 0 K with static nuclei. One-shot HSE06 is HSE06's energy and levels on r²SCAN+rVV10's orbitals, without self-consistency. The crystals' ionisation energies in HSE06, one-shot or self-consistent, against 9 from photoemission on oxides and GaN: 7% off on average (our mark is 10%), and 3 are too large in size; the changes between them are 71% off (mark 50%), and 24 of 27 go the right way. This missed our marks. A search with twice the effort, from another seed, found a lower form, by over 0.02 J/m², in 0 of 40 bare films that keep their phase. The largest gain was 0.00 J/m², or 0% of their mean surface energy. The records give the forms so found, but a film with no such start may have missed as much. One-shot gaps are wider than self-consistent ones by 10% in TiO2, 32% in CeO2, and within 5% of them in our other compounds that had both."], "members": [{"member": "at -3% biaxial strain", "r²SCAN+rVV10": 7.85, "one-shot HSE06": 8.6, "HSE06": 8.59}, {"member": "at -1.5% biaxial strain", "r²SCAN+rVV10": 7.88, "one-shot HSE06": 8.63, "HSE06": 8.63}, {"member": "at its crystal's own lattice", "r²SCAN+rVV10": 7.94, "one-shot HSE06": 8.67, "HSE06": 8.68}, {"member": "at +1.5% biaxial strain", "r²SCAN+rVV10": 8.0, "one-shot HSE06": 8.73, "HSE06": 8.74}, {"member": "at +3% biaxial strain", "r²SCAN+rVV10": 7.93, "one-shot HSE06": 8.65, "HSE06": 8.67}, {"member": "with its lattice free", "r²SCAN+rVV10": 7.94, "one-shot HSE06": 8.68, "HSE06": 8.68}], "agreement": {"margin": 0.05, "all methods": {"on_each_member's_sign": {"agree": 6, "disagree": 0}, "on_each_pair's_order": {"agree": 6, "disagree": 0, "too_close_to_tell": 9}}, "one-shot HSE06 against r²SCAN+rVV10": {"on_each_member's_sign": {"agree": 6, "disagree": 0}, "on_each_pair's_order": {"agree": 6, "disagree": 0, "too_close_to_tell": 9}, "mean_difference": 0.737, "mean_absolute_difference_as_percent_of_the_mean_size": 9.3, "mean_absolute_difference_in_changes_between_members_as_percent_of_their_mean_size": 23.4}, "HSE06 against r²SCAN+rVV10": {"on_each_member's_sign": {"agree": 6, "disagree": 0}, "on_each_pair's_order": {"agree": 8, "disagree": 0, "too_close_to_tell": 7}, "mean_difference": 0.742, "mean_absolute_difference_as_percent_of_the_mean_size": 9.4, "mean_absolute_difference_in_changes_between_members_as_percent_of_their_mean_size": 5.3}}}, {"quantity": "the mean surface stress, in N/m", "methods_and_checks": ["Single points, in VASP unless another code is named, on r²SCAN+rVV10 structures that the learned potential PET-MAD searched, at 0 K with static nuclei. One-shot HSE06 is HSE06's energy and levels on r²SCAN+rVV10's orbitals, without self-consistency. It hasn't been checked against measurements. A search with twice the effort, from another seed, found a lower form, by over 0.02 J/m², in 0 of 40 bare films that keep their phase. The largest gain was 0.00 J/m², or 0% of their mean surface energy. The records give the forms so found, but a film with no such start may have missed as much."], "members": [{"member": "at -3% biaxial strain", "r²SCAN+rVV10": 0.86}, {"member": "at -1.5% biaxial strain", "r²SCAN+rVV10": 0.51}, {"member": "at its crystal's own lattice", "r²SCAN+rVV10": 0.23}, {"member": "at +1.5% biaxial strain", "r²SCAN+rVV10": -0.12}, {"member": "at +3% biaxial strain", "r²SCAN+rVV10": -0.44}]}]}